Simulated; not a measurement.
{"formula": "C4H8F4MoN2O4Zn", "space_group": "P3_121", "property": "effective masses", "method": {"name": "r²SCAN+rVV10 without spin–orbit coupling or phonons, as the bare bands' conductivity masses, averaged over each edge's carriers at 300 K", "program": "The DFT code and BoltzTraP2 26.3.1"}, "notes": ["A carrier's mass is the harmonic mean over directions.", "The distance to the next band is the least at one k-point, among the states within 0.1 eV of the edge.", "A density-of-states mass gives the effective density of states at 300 K, and can lie under the conductivity mass where a band isn't parabolic.", "Values are capped at 50 mₑ. A heavier mass is only rough, and the interpolation's noise can make it far too light.", "Coordinates of k are in the reciprocal axes of the conventional cell.", "The remaining notes are on the crystal's structure and ground state.", "The gap in r²SCAN+rVV10 is typically 20 to 30% too narrow, by our tests."], "caution": "Some of these results are doubtful; see the notes after them.", "structure": {"cell": {"a": 7.169, "c": 16.018}, "sites": [["N", "3a", 0.0737, 0, "1/3"], ["N", "3a", 0.4623, 0, "1/3"], ["H", "6c", 0.0534, 0.3669, 0.4062], ["H", "6c", 0.0396, 0.8896, 0.4555], ["H", "6c", 0.1063, 0.4958, 0.7888], ["H", "6c", 0.1638, 0.5361, 0.9401], ["Zn", "3a", 0.7689, 0, "1/3"], ["Mo", "3b", 0.4612, 0, "5/6"], ["C", "6c", 0.0587, 0.3944, 0.734], ["C", "6c", 0.0593, 0.2009, 0.7341], ["O", "6c", 0.103, 0.3815, 0.9334], ["O", "6c", 0.1665, 0.6915, 0.1131], ["F", "6c", 0.1556, 0.8433, 0.7805], ["F", "6c", 0.1933, 0.5082, 0.2577]], "relaxed_in": "r²SCAN+rVV10", "starting_structure": "a measured one from the Crystallography Open Database"}, "values": {"electron_mass_mₑ": "over 50", "electron_masses_by_direction_mₑ": {"in the ab plane": "over 50", "along c": "over 50"}, "electron_density_of_states_mass_mₑ": 23, "effective_density_of_conduction_states_at_300_K_per_cm3": 2.7e+21, "conduction_bottom_at": "near k = (0, 0, 0.17)", "distance_to_the_next_conduction_band_eV": 0.0, "hole_mass_mₑ": 3.3, "hole_masses_by_direction_mₑ": {"in the ab plane": 2.3, "along c": 16}, "hole_density_of_states_mass_mₑ": 3.2, "effective_density_of_valence_states_at_300_K_per_cm3": 1.5e+20, "valence_top_at": "near k = (0, 0, 0.17)", "distance_to_the_next_valence_band_eV": 0.0}, "ground_state": {"method": "r²SCAN+rVV10", "program": "dft", "energy_above_hull_meV_per_atom": 142, "magnetic_order": "none"}, "notes_on_the_results": {"notes": ["Electrons, whose edge lies at a point near k = (0, 0, 0.17): 100 mₑ in the ab plane and 90 along c, with a harmonic mean of 97. Their density-of-states mass, with all bands and valleys, is 22.5 mₑ. At the edge's own wavevector, the next band lies 0.03 eV higher. Among the states within 0.1 eV of the edge, that vertical distance falls to zero."], "on_the_method": {"known_error": "We have no test on bands as narrow as its electrons' and holes', whose masses depend strongly on the functional, and whose real carriers often hop as small polarons."}}, "run_times": {"this_property": ["r²SCAN+rVV10 single point with band energies, 6 runs (72 atoms, 36 k-points): from 13 s (bands at 1 k-point) to 4.3 min (bands at 320 k-points) on 16 vCPUs (AMD EPYC), summing to 13 min.", "BoltzTraP2, band interpolation and Boltzmann transport (72 atoms, 12 bands, 302 irreducible k-points): 3 s on 4 vCPUs (AMD EPYC).", "Together these used 3.5 vCPU-hours."]}}